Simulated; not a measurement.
{"formula": "LiBa2ReN4", "space_group": "P2_1/m", "property": "self-trapping of a carrier as a small polaron", "of": {"carrier": "electron"}, "method": {"name": "r²SCAN supercell at one k-point, searched from several distortions in PBEsol, with the carrier's self-interaction avoided by taking its energy from an orbital of the distorted, neutral cell and its forces from a run with a twentieth of it", "program": "VASP 6.6.1, with our DFT code for the permittivities", "known_error": "In 34 cases in oxides and halides, of which only three were free holes, it agreed with measurement on whether a carrier traps itself."}, "notes": ["A starting distortion around a single atom was calculated for Re and Ba, and for no other element.", "Only a few of the crystal's bonds and sites were distorted, so a trap elsewhere isn't ruled out.", "The values leave out spin–orbit coupling.", "The remaining notes are on the crystal's structure and ground state.", "The gap in r²SCAN is typically 20 to 30% too narrow, by our tests."], "structure": {"cell": {"a": 6.54, "b": 6.002, "c": 7.485, "beta": 109.71}, "sites": [["Li", "2e", 0.15, 0.25, 0.3644], ["Ba", "2e", 0.6912, 0.25, 0.4217], ["Ba", "2e", 0.7647, 0.25, 0.946], ["Re", "2e", 0.2073, 0.25, 0.7861], ["N", "2e", 0.3727, 0.25, 0.0337], ["N", "2e", 0.3793, 0.25, 0.6343], ["N", "4f", 0.032, 0.0077, 0.7347]], "relaxed_in": "r²SCAN", "starting_structure": "a calculated one from the Materials Project"}, "values": {"trapping_energy_eV": 0.0}, "ground_state": {"method": "r²SCAN", "program": "our DFT code", "energy_above_hull_meV_per_atom": 0, "magnetic_order": "none"}, "notes_on_the_results": {"notes": ["The supercell has 64 atoms, and its images lie 10.1 Å apart. In that cell, at one mean-value k-point, away from Γ, VASP relaxed three starting distortions with PBEsol, in which none bound the electron, and then the likeliest of them with r²SCAN. In r²SCAN, at that k-point, the undistorted cell's lowest empty orbital is 46% on Re, 33% on Ba, 16% on N and 6% on Li, counting only what lies within spheres about the atoms, which would miss much of it if it is s-like.", "No self-trapped electron was found. From the likeliest starting structure it spread too far to count as localised in both functionals, even when the forces that it exerts on the atoms were artificially increased. So the trapping energy is given as 0. A large polaron, wider than the cell, isn't ruled out."]}, "run_times": {"this_property": ["Our DFT code, r²SCAN single point (16 atoms, 36 k-points): 10 s on 4 vCPUs (AMD EPYC).", "Our DFT code, r²SCAN DFPT Γ-point phonons, permittivity and Born charges with their ground state (16 atoms, 60 k-points, further k-points of its own for the field's response): 42 s on 16 vCPUs (AMD EPYC).", "pydefect, finite-size charge corrections: 2 s on 4 vCPUs (Intel Xeon)."]}}